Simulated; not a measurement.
{"formula": "LaRh2", "space_group": "Fd-3m", "property": "relaxed structure and ground state", "method": {"name": "revPBE+D3", "program": "dft", "in_general": "The crystal is relaxed with density functional theory in a plane-wave PAW code, using revPBE+D3, with spin. That is revPBE, a GGA functional, with the D3(BJ) correction for dispersion forces. DFT starts from a learned potential's guess (PET-MAD or PET-OMat) where that lies near the starting structure, and from the starting structure too where the guess goes far. A few collinear magnetic orders are tried wherever a moment survives, and the relaxation keeps the starting symmetry unless such an order lowers it. All this is at 0 K, for perfectly ordered crystals, without zero-point energy, spin–orbit coupling or a Hubbard U."}, "values": {"volume_Å3_per_atom": 18.07, "density_g_per_cm3": 10.56, "formation_energy_eV_per_atom": -0.671, "band_gap_eV": 0.0, "magnetic_order": "none"}, "structure": {"origin_choice": 2, "cell": {"a": 7.569}, "sites": [["La", "8a", 0.125, 0.125, 0.125], ["Rh", "16d", 0.5, 0.5, 0.5]], "relaxed_in": "revPBE+D3", "starting_structure": "a measured one from the Crystallography Open Database", "before_relaxation": {"space_group": "Fd-3m", "origin_choice": 2, "cell": {"a": 7.628}, "sites": [["La", "8a", 0.125, 0.125, 0.125], ["Rh", "16d", 0.5, 0.5, 0.5]]}}, "measured": ["Measured at an unlisted temperature: a = 7.628 Å (Transactions of the Metallurgical Society of AIME 245, 1561, 1969; COD 1539384). The relaxed volume is 2.3% smaller."], "notes_on_the_results": {"notes": ["Relaxed LaRh₂: space group Fd-3m, 6 atoms in the primitive cell, 18.07 Å³ per atom, 10.56 g/cm³", "Neighbours: La has 12 Rh at 3.14 Å and 4 La at 3.28 Å. Rh has 6 Rh at 2.68 Å and 6 La at 3.14 Å [icosahedron].", "Formation energy: −0.671 eV per atom, from double hcp La (space group P6_3/mmc) and fcc Rh (space group Fm-3m).", "Magnetism: no moments. No lower state came from starting with parallel spins.", "Band gap (revPBE+D3): none, so it is a metal. The density of states at the Fermi level, averaged over about 0.1 eV, is 0.41 per eV per atom."]}, "run_times": {"this_calculation": ["The learned potential PET-MAD, first guess at the structure, which DFT may not use (6 atoms): 12 s on 4 vCPUs (AMD EPYC).", "revPBE+D3 single point, 5 runs (6 atoms): from 4 s (7×7×7 k-mesh, light settings) to 5 s (7×7×7 k-mesh, spin-polarised, light settings) on 4 vCPUs (AMD EPYC), summing to 24 s.", "revPBE+D3 relaxation (6 atoms, 7×7×7 k-mesh, 5 steps): 10 s on 4 vCPUs (AMD EPYC).", "revPBE+D3 single point with band energies (6 atoms, 432 k-points, bands at 72 k-points): 6 s on 4 vCPUs (AMD EPYC).", "s-dftd3, D3 dispersion energies at several volumes (6 atoms): 1 s on 4 vCPUs (AMD EPYC).", "Together these used 3.5 vCPU-minutes."]}}